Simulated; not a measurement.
{"formula": "Ag2MnP2S6", "space_group": "C2/c", "property": "infrared spectrum", "method": {"name": "r²SCAN+rVV10, from the harmonic vibrations at Γ and the Born charges, with those charges from Berry phases, and with the electronic permittivity in HSE06", "program": "dft", "known_error": "In our tests of r²SCAN on 200 measured infrared and Raman lines of 41 crystals, half of the frequencies were within 1.6% and nine in ten within 7%, soft ones worst, but no intensity was compared with a measurement; none of those tests was on a magnet."}, "notes": ["By symmetry, the optical modes are 16Ag + 17Bg, seen in Raman spectra alone; and 15Au + 15Bu, seen in infrared spectra alone.", "Only a few kinds of bond are examined in naming a mode's motion, so it may also stretch others.", "The lines are at their harmonic, transverse frequencies. Stability away from Γ wasn't calculated. Intensities are areas, averaged over directions and for a mole of the formula as it's written. A relative one has the largest as 100, and is null where symmetry forbids the line. Brackets give the direction of the field that is absorbed. Only the main shares of the kinetic energy are given.", "The remaining notes are on the crystal's structure and ground state.", "Without a U, the gap in r²SCAN+rVV10 of a compound with moments on an open d shell can be several times too narrow.", "r²SCAN+rVV10 can choose the wrong magnetic order, or give one to a crystal that really has none."], "caution": "Some of these results are doubtful; see the notes after them.", "values": {"infrared_active_lines": 30, "strongest_line_cm-1": 552, "its_intensity_km_per_mol": 947, "total_intensity_km_per_mol": 2968, "highest_polar_longitudinal_frequency_cm-1": 584, "lines": [{"frequency_cm-1": 21, "symmetry": "Bu (⊥ b)", "relative_intensity": 2, "raman_active": false, "kinetic_energy": "Ag 58%, S 25%"}, {"frequency_cm-1": 21, "symmetry": "Bg", "relative_intensity": null, "raman_active": true, "kinetic_energy": "Ag 99%"}, {"frequency_cm-1": 24, "symmetry": "Ag", "relative_intensity": null, "raman_active": true, "kinetic_energy": "Ag 46%, S 34%"}, {"frequency_cm-1": 25, "symmetry": "Bg", "relative_intensity": null, "raman_active": true, "kinetic_energy": "Ag 46%, S 34%"}, {"frequency_cm-1": 50, "symmetry": "Bu (⊥ b)", "relative_intensity": 0, "raman_active": false, "kinetic_energy": "Ag 66%, S 31%"}, {"frequency_cm-1": 51, "symmetry": "Au (∥ b)", "relative_intensity": 0, "raman_active": false, "kinetic_energy": "Ag 67%, S 29%"}, {"frequency_cm-1": 52, "symmetry": "Ag", "relative_intensity": null, "raman_active": true, "kinetic_energy": "Ag 68%, S 28%"}, {"frequency_cm-1": 54, "symmetry": "Bg", "relative_intensity": null, "raman_active": true, "kinetic_energy": "Ag 68%, S 28%"}, {"frequency_cm-1": 57, "symmetry": "Ag", "relative_intensity": null, "raman_active": true, "kinetic_energy": "Ag 99%"}, {"frequency_cm-1": 59, "symmetry": "Au (∥ b)", "relative_intensity": 0, "raman_active": false, "kinetic_energy": "Ag 99%"}, {"frequency_cm-1": 78, "symmetry": "Bg", "relative_intensity": null, "raman_active": true, "kinetic_energy": "S 52%, Mn 34%"}, {"frequency_cm-1": 96, "symmetry": "Bu (⊥ b)", "relative_intensity": 1, "raman_active": false, "kinetic_energy": "Mn 45%, Ag 35%, S 17%"}, {"frequency_cm-1": 96, "symmetry": "Bg", "relative_intensity": null, "raman_active": true, "kinetic_energy": "Mn 46%, Ag 31%, S 19%"}, {"frequency_cm-1": 98, "symmetry": "Au (∥ b)", "relative_intensity": 0, "raman_active": false, "kinetic_energy": "Ag 37%, Mn 36%, S 23%"}, {"frequency_cm-1": 100, "symmetry": "Ag", "relative_intensity": null, "raman_active": true, "kinetic_energy": "Mn 41%, Ag 33%, S 22%"}, {"frequency_cm-1": 134, "symmetry": "Bu (⊥ b)", "relative_intensity": 5, "raman_active": false, "kinetic_energy": "Mn 41%, S 28%, P 22%"}, {"frequency_cm-1": 137, "symmetry": "Bg", "relative_intensity": null, "raman_active": true, "kinetic_energy": "S 41%, Mn 29%, P 24%"}, {"frequency_cm-1": 138, "symmetry": "Au (∥ b)", "relative_intensity": 4, "raman_active": false, "kinetic_energy": "S 48%, Ag 20%, P 17%"}, {"frequency_cm-1": 139, "symmetry": "Ag", "relative_intensity": null, "raman_active": true, "kinetic_energy": "S 51%, P 18%, Ag 17%"}, {"frequency_cm-1": 141, "symmetry": "Bu (⊥ b)", "relative_intensity": 2, "raman_active": false, "kinetic_energy": "S 38%, Mn 30%, P 21%"}, {"frequency_cm-1": 141, "symmetry": "Bg", "relative_intensity": null, "raman_active": true, "kinetic_energy": "S 35%, Mn 29%, P 26%"}, {"frequency_cm-1": 156, "symmetry": "Au (∥ b)", "relative_intensity": 0, "raman_active": false, "kinetic_energy": "S 81%"}, {"frequency_cm-1": 158, "symmetry": "Ag", "relative_intensity": null, "raman_active": true, "kinetic_energy": "S 83%"}, {"frequency_cm-1": 160, "symmetry": "Bu (⊥ b)", "relative_intensity": 2, "raman_active": false, "kinetic_energy": "S 69%"}, {"frequency_cm-1": 165, "symmetry": "Bg", "relative_intensity": null, "raman_active": true, "kinetic_energy": "S 70%"}, {"frequency_cm-1": 181, "symmetry": "Bu (⊥ b)", "relative_intensity": 17, "raman_active": false, "kinetic_energy": "S 72%"}, {"frequency_cm-1": 182, "symmetry": "Bg", "relative_intensity": null, "raman_active": true, "kinetic_energy": "S 68%"}, {"frequency_cm-1": 189, "symmetry": "Au (∥ b)", "relative_intensity": 15, "raman_active": false, "kinetic_energy": "S 59%, Mn 17%, Ag 16%"}, {"frequency_cm-1": 191, "symmetry": "Ag", "relative_intensity": null, "raman_active": true, "kinetic_energy": "S 58%, Mn 17%, Ag 15%"}, {"frequency_cm-1": 196, "symmetry": "Au (∥ b)", "relative_intensity": 0, "raman_active": false, "kinetic_energy": "S 95%"}, {"frequency_cm-1": 206, "symmetry": "Bu (⊥ b)", "relative_intensity": 1, "raman_active": false, "kinetic_energy": "S 82%"}, {"frequency_cm-1": 207, "symmetry": "Bg", "relative_intensity": null, "raman_active": true, "kinetic_energy": "S 81%, P 15%"}, {"frequency_cm-1": 209, "symmetry": "Ag", "relative_intensity": null, "raman_active": true, "kinetic_energy": "S 95%"}, {"frequency_cm-1": 212, "symmetry": "Ag", "relative_intensity": null, "raman_active": true, "kinetic_energy": "S 81%"}, {"frequency_cm-1": 213, "symmetry": "Au (∥ b)", "relative_intensity": 7, "raman_active": false, "kinetic_energy": "S 80%"}, {"frequency_cm-1": 229, "symmetry": "Bg", "relative_intensity": null, "raman_active": true, "kinetic_energy": "S 91%"}, {"frequency_cm-1": 229, "symmetry": "Bu (⊥ b)", "relative_intensity": 0, "raman_active": false, "kinetic_energy": "S 90%"}, {"frequency_cm-1": 237, "symmetry": "Au (∥ b)", "relative_intensity": 0, "raman_active": false, "kinetic_energy": "S 99%"}, {"frequency_cm-1": 242, "symmetry": "Ag", "relative_intensity": null, "raman_active": true, "kinetic_energy": "S 99%"}, {"frequency_cm-1": 287, "symmetry": "Bu (⊥ b)", "relative_intensity": 9, "raman_active": false, "kinetic_energy": "S 78%"}, {"frequency_cm-1": 291, "symmetry": "Ag", "relative_intensity": null, "raman_active": true, "kinetic_energy": "S 87%"}, {"frequency_cm-1": 291, "symmetry": "Bg", "relative_intensity": null, "raman_active": true, "kinetic_energy": "S 87%"}, {"frequency_cm-1": 293, "symmetry": "Au (∥ b)", "relative_intensity": 8, "raman_active": false, "kinetic_energy": "S 87%"}, {"frequency_cm-1": 294, "symmetry": "Bu (⊥ b)", "relative_intensity": 11, "raman_active": false, "kinetic_energy": "S 67%, P 18%"}, {"frequency_cm-1": 299, "symmetry": "Bg", "relative_intensity": null, "raman_active": true, "kinetic_energy": "S 76%"}, {"frequency_cm-1": 303, "symmetry": "Au (∥ b)", "relative_intensity": 1, "raman_active": false, "kinetic_energy": "S 84%"}, {"frequency_cm-1": 305, "symmetry": "Ag", "relative_intensity": null, "raman_active": true, "kinetic_energy": "S 84%"}, {"frequency_cm-1": 305, "symmetry": "Bu (⊥ b)", "relative_intensity": 1, "raman_active": false, "kinetic_energy": "S 82%"}, {"frequency_cm-1": 308, "symmetry": "Bg", "relative_intensity": null, "raman_active": true, "kinetic_energy": "S 71%"}, {"frequency_cm-1": 363, "symmetry": "Au (∥ b)", "relative_intensity": 0, "raman_active": false, "kinetic_energy": "S 79%, P 21%"}, {"frequency_cm-1": 364, "symmetry": "Ag", "relative_intensity": null, "raman_active": true, "kinetic_energy": "S 78%, P 22%"}, {"frequency_cm-1": 438, "symmetry": "Bu (⊥ b)", "relative_intensity": 11, "raman_active": false, "kinetic_energy": "S 75%, P 25%", "motion": "stretches P–S"}, {"frequency_cm-1": 444, "symmetry": "Bg", "relative_intensity": null, "raman_active": true, "kinetic_energy": "S 73%, P 26%", "motion": "stretches P–S"}, {"frequency_cm-1": 543, "symmetry": "Au (∥ b)", "relative_intensity": 41, "raman_active": false, "kinetic_energy": "P 69%, S 31%", "motion": "stretches P–S"}, {"frequency_cm-1": 543, "symmetry": "Ag", "relative_intensity": null, "raman_active": true, "kinetic_energy": "P 70%, S 30%", "motion": "stretches P–S"}, {"frequency_cm-1": 545, "symmetry": "Bg", "relative_intensity": null, "raman_active": true, "kinetic_energy": "P 64%, S 35%", "motion": "stretches P–S"}, {"frequency_cm-1": 545, "symmetry": "Bu (⊥ b)", "relative_intensity": 8, "raman_active": false, "kinetic_energy": "P 64%, S 36%", "motion": "stretches P–S"}, {"frequency_cm-1": 548, "symmetry": "Ag", "relative_intensity": null, "raman_active": true, "kinetic_energy": "P 64%, S 36%", "motion": "stretches P–S"}, {"frequency_cm-1": 549, "symmetry": "Au (∥ b)", "relative_intensity": 16, "raman_active": false, "kinetic_energy": "P 67%, S 33%", "motion": "stretches P–S"}, {"frequency_cm-1": 552, "symmetry": "Bu (⊥ b)", "relative_intensity": 100, "raman_active": false, "kinetic_energy": "P 62%, S 38%", "motion": "stretches P–S"}, {"frequency_cm-1": 553, "symmetry": "Bg", "relative_intensity": null, "raman_active": true, "kinetic_energy": "P 61%, S 39%", "motion": "stretches P–S"}, {"frequency_cm-1": 553, "symmetry": "Au (∥ b)", "relative_intensity": 50, "raman_active": false, "kinetic_energy": "P 64%, S 36%", "motion": "stretches P–S"}, {"frequency_cm-1": 554, "symmetry": "Ag", "relative_intensity": null, "raman_active": true, "kinetic_energy": "P 65%, S 35%", "motion": "stretches P–S"}]}, "structure": {"cell": {"a": 6.319, "b": 10.925, "c": 13.271, "beta": 98.62}, "sites": [["Ag", "8f", 0.0413, 0.082, 0.3657], ["Mn", "4e", 0, 0.4176, 0.25], ["P", "8f", 0.0301, 0.2507, 0.8355], ["S", "8f", 0.064, 0.4179, 0.62], ["S", "8f", 0.1505, 0.1127, 0.6179], ["S", "8f", 0.1506, 0.2777, 0.1231]], "relaxed_in": "r²SCAN+rVV10", "starting_structure": "a guess, made by putting other elements into another crystal's structure, and relaxing or resizing it with learned potentials"}, "ground_state": {"method": "r²SCAN+rVV10", "program": "dft", "energy_above_hull_meV_per_atom": 0, "magnetic_order": "antiferromagnetic"}, "notes_on_the_results": {"notes": ["Those differ slightly, which adds to the error of any difference between the runs, and can by itself fail a check.", "The field's k-mesh was a little too coarse. So HSE06's response is corrected by half of the change that PBEsol+U shows from that mesh to a converged one, since HSE06's electronic permittivity changed by about that share in our tests. Uncorrected, the mean electronic permittivity is 5.74. In our tests HSE06's electronic permittivity was 5% below the measured one in MnO, and 7 to 25% below PBEsol+U's in four oxides.", "The Born charges, as means over directions and each element's atoms, are 0.93 for Ag, 2.31 for Mn, 2.30 for P and −1.46 for S. A line's dipole needn't follow from the mean Born charges, since their principal values run from 1.59 to 2.70 for Mn, from 0.99 to 2.97 for P and from −2.45 to −0.68 for S.", "The polar mode at 21 cm⁻¹ is so soft that a small error in the forces would move it far."]}, "run_times": {"this_property": ["r²SCAN+rVV10 finite-difference Γ-point phonons with their ground state (44 atoms, 20 k-points, spin-polarised): 37 min on 16 vCPUs (Intel Xeon).", "r²SCAN+rVV10 single point with Berry-phase polarisation, 34 runs (44 atoms, 45 k-points, spin-polarised): 20 s to 5.0 min each on 16 vCPUs, summing to 90 min.", "HSE06 single point (44 atoms, 6 k-points, spin-polarised): 79 s on 16 vCPUs (AMD EPYC).", "HSE06 DFPT permittivity and Born charges with their ground state (44 atoms, 6 k-points, spin-polarised): 1.9 h on 32 vCPUs (Intel Xeon).", "PBEsol+U single point, 2 runs (44 atoms, spin-polarised): 13 s (16 k-points) and 22 s (54 k-points) on 16 vCPUs (AMD EPYC).", "PBEsol+U single point with band energies, 2 runs (44 atoms, 54 k-points, spin-polarised): 47 s (bands at 6 k-points) and 1.8 min (bands at 62 k-points) on 16 vCPUs (Intel Xeon).", "PBEsol+U DFPT permittivity and Born charges with their ground state (44 atoms, 6 k-points, spin-polarised): 11 min on 16 vCPUs (Intel Xeon).", "PBEsol+U DFPT permittivity and Born charges with their ground state (44 atoms, 20 k-points, further k-points of its own for the field's response, spin-polarised): 3.6 min on 16 vCPUs (AMD EPYC).", "Together these used 100 vCPU-hours."]}}